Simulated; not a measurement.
{"formula": "TbDyAg2Te4", "space_group": "Cmm2", "property": "band gap", "method": {"name": "HSE06, without phonons or spin–orbit coupling, but for the values that name the coupling", "program": "our DFT code", "known_error": "In our tests on 80 compounds of Cu or Ag, HSE06 missed the measured gap by 0.35 eV on average, and was usually too narrow."}, "notes": ["HSE06's band edges were sought on its k-mesh, at points where the ground state's bands lie at or near their edges, and where its own levels pointed to a narrower gap. So a place that symmetry doesn't fix is usually taken from those bands, and is only rough.", "Real 4f levels can lie within the gap, and absorb light below it.", "Coordinates of k are in the reciprocal axes of the conventional cell.", "The remaining notes are on the crystal's structure and ground state.", "Tb and Dy are calculated as trivalent, with their 4f electrons held in the core, so those moments and levels are left out. Their PAW files are pslibrary's, regenerated with an added f projector that was set by agreement with VASP.", "The ground state's values with spin–orbit coupling are our DFT code's without it, plus the changes that VASP finds in r²SCAN, since our DFT code can't add it with our PAW files that hold 4f electrons in the core."], "structure": {"cell": {"a": 10.04, "b": 10.037, "c": 4.631}, "sites": [["Ag", "4c", 0.25, 0.25, 0], ["Tb", "2a", 0, 0, 0.194], ["Dy", "2b", 0, 0.5, 0.8043], ["Te", "4d", 0.2038, 0, 0.7086], ["Te", "4e", 0, 0.2976, 0.2897]], "relaxed_in": "r²SCAN+rVV10", "starting_structure": "a calculated one from the Open Quantum Materials Database"}, "values": {"band_gap_eV": 1.42, "gap_type": "indirect", "valence_top_at": "Γ", "conduction_bottom_at": "near k = (0, 0, 0.05)", "least_direct_gap_eV": 1.47, "least_direct_gap_at": "near k = (0, 0, 0.05)", "band_gap_with_spin_orbit_eV": 1.35, "least_direct_gap_with_spin_orbit_eV": 1.39}, "ground_state": {"method": "r²SCAN+rVV10", "program": "our DFT code", "energy_above_hull_meV_per_atom": 0, "band_gap_eV": 1.05, "band_gap_with_spin_orbit_eV": 0.98, "magnetic_order_without_4f_moments": "none"}, "notes_on_the_results": {"notes": ["At their nearest, the two edges' k-points lie 0.06 Å⁻¹ apart.", "The gap with spin–orbit coupling is HSE06's, less the 0.07 eV that the coupling takes from the gap in VASP's r²SCAN on this structure. That is only an estimate. The least direct gap with it is estimated in the same way. The coupling can't be added in our DFT code, since our PAW files with 4f electrons in the core are only scalar-relativistic."]}, "run_times": {"this_property": ["Our DFT code, HSE06 single point with band energies (8 atoms, 64 k-points, bands at 2 k-points): 90 s on 16 vCPUs (AMD EPYC)."]}}